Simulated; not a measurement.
{"formula": "MnSn2O2Br2", "space_group": "C2/m", "property": "effective masses", "method": {"name": "r²SCAN+U+rVV10 without spin–orbit coupling or phonons, as the bare bands' conductivity masses, averaged over each edge's carriers at 300 K", "program": "The DFT code and BoltzTraP2 26.3.1", "known_error": "We have no test on magnets, whose masses depend strongly on the functional and the U."}, "notes": ["The layers lie in the ab plane.", "A carrier's mass is the harmonic mean over directions.", "The distance to the next band is the least at one k-point, among the states within 0.1 eV of the edge.", "The masses are averaged over magnetic domains.", "The moments are held in their order, which a real crystal may have lost at 300 K. Another order, even of nearly the same energy, can halve or double a heavy mass.", "These masses can depend strongly on the U, and with the same U two codes differed by a quarter in one of our tests. Real carriers in such a crystal may hop as small polarons, which are left out.", "The remaining notes are on the crystal's structure and ground state.", "In our tests on oxides, the gap in r²SCAN with a U missed measured ones by 0.5 eV on average, and was about as often too wide as too narrow.", "r²SCAN+U+rVV10 can choose the wrong magnetic order, or give one to a crystal that really has none."], "values": {"electron_mass_mₑ": 0.41, "electron_masses_by_direction_mₑ": {"at 8° from a": 0.22, "along b": 0.54, "at 8° from the normal to the ab plane": 1.2}, "electron_mass_within_layers_mₑ": 0.31, "electron_density_of_states_mass_mₑ": 0.78, "effective_density_of_conduction_states_at_300_K_per_cm3": 1.7e+19, "distance_to_the_next_conduction_band_of_its_spin_eV": 0.26, "hole_mass_mₑ": 1.5, "hole_masses_by_direction_mₑ": {"at 12° from the normal to the bc plane": 1.0, "along b": 2.0, "at 12° from c": 2.1}, "hole_mass_within_layers_mₑ": 1.4, "hole_density_of_states_mass_mₑ": 3.0, "effective_density_of_valence_states_at_300_K_per_cm3": 1.3e+20, "distance_to_the_next_valence_band_of_its_spin_eV": 0.13}, "structure": {"cell": {"a": 12.128, "b": 3.682, "c": 8.159, "beta": 124.89}, "sites": [["Mn", "2a", 0, 0, 0], ["Sn", "4i", 0.1841, 0, 0.7822], ["O", "4i", 0.1932, 0, 0.0565], ["Br", "4i", 0.4194, 0, 0.71]], "relaxed_in": "r²SCAN+U+rVV10 (U = 1.7 eV on Mn)", "starting_structure": "a calculated one from the Alexandria database"}, "ground_state": {"method": "r²SCAN+U+rVV10", "program": "dft", "energy_above_hull_meV_per_atom": 7, "magnetic_order": "antiferromagnetic"}, "notes_on_the_results": {"notes": ["The magnetic cell is twice as large as the crystal's primitive cell. That folds the bands, so the next band can be the same one, brought from another wavevector."]}, "run_times": {"this_property": ["r²SCAN+U+rVV10 single point with band energies, 6 runs (14 atoms, 144 k-points, spin-polarised): from 18 s (bands at 1 k-point) to 56 s (bands at 287 k-points) on 16 vCPUs (AMD EPYC), summing to 3.6 min.", "BoltzTraP2, band interpolation and Boltzmann transport (14 atoms, 10 bands, 593 irreducible k-points): 13 s on 4 vCPUs (Intel Xeon).", "Together these used 59 vCPU-minutes."]}}